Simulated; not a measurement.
{"formula": "Cs2KTe3", "space_group": "Cmcm", "property": "plasma frequency and Fermi velocity", "method": {"name": "r²SCAN+rVV10", "program": "The DFT code and BoltzTraP2 26.3.1", "known_error": "In our tests on 28 metals, its plasma frequencies missed the measured ones by 13% in the median and were mostly too high, most of all in the magnets Fe and FeSn, at 1.7 and 2.6 times the measured."}, "caution": "Some of these results are doubtful; see the notes after them.", "structure": {"cell": {"a": 17.331, "b": 10.816, "c": 6.07}, "sites": [["Cs", "8g", 0.1668, 0.1728, 0.25], ["K", "4c", 0, 0.6338, 0.25], ["Te", "4c", 0, 0.957, 0.25], ["Te", "8e", 0.3393, 0, 0]], "relaxed_in": "r²SCAN+rVV10", "starting_structure": "a calculated one from the Alexandria database"}, "values": {"plasma_frequency_eV": null, "rms_fermi_velocity_1e5_m_per_s": null, "resistivity_times_mean_free_path_1e-16_ohm_m2": null}, "ground_state": {"method": "r²SCAN+rVV10", "program": "dft", "energy_above_hull_meV_per_atom": 79, "magnetic_order": "none"}, "notes_on_the_results": {"notes": ["The sums over the Fermi surface are at 300 K, without spin–orbit coupling. The plasma frequency is Drude's, unscreened. All electrons are taken to have one mean free path λ, which isn't calculated. Correlations that make electrons heavier are left out. The figures below failed a check, so they are only a guide, and aren't given as values.", "The plasma frequency is 5.59 eV along c, 0.54 along a and 0.48 along b, with a root mean square of 3.26. The root-mean-square velocity is 6.78 × 10⁵ m/s. On their own k-mesh, these sums have 0.42 states per eV and atom at the Fermi level.", "The resistivity times λ is 18.5 × 10⁻¹⁶ Ω m² along c, 691 along b and 1000 along a, with a harmonic mean of 53.0. A product of over 999 isn't given as a value, since it is only rough, and the k-mesh's noise can make it far too low.", "The figures for some directions aren't settled, since a plasma frequency differs by 0.18 eV between the two densest k-meshes that were used.", "These figures fail our check of the slopes at some points, where the interpolated ones are about 7% too shallow.", "The remaining notes are on the crystal's structure and ground state.", "Spin–orbit coupling takes the ground state's density of states at the Fermi level from 0.31 to 0.14 per eV per atom."]}, "run_times": {"this_property": ["r²SCAN+rVV10 single point with band energies, 18 runs (12 atoms, 96 k-points): from 15 s (bands at 33 k-points) to 3.0 min (bands at 1,704 k-points) on 16 vCPUs (Intel Xeon), summing to 29 min.", "BoltzTraP2, band interpolation and Boltzmann transport, 6 runs (12 atoms, 7 bands): from 4 s (33 irreducible k-points) to 69 s (3,120 irreducible k-points) on 4 vCPUs (AMD EPYC), summing to 1.7 min.", "BoltzTraP2, band interpolation and Boltzmann transport (12 atoms, 7 bands, 8,524 irreducible k-points): 4.2 min on 32 vCPUs (AMD EPYC).", "Together these used 10 vCPU-hours."]}}